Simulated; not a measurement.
{"formula": "TlBiPo2", "space_group": "R-3m", "property": "Bader charges", "method": {"name": "r²SCAN+rVV10, with Bader's analysis of the density", "program": "our DFT code", "known_error": "In our tests on over 100 crystals, our DFT code's and VASP's mean charges of an element differed by 0.01 e in the median, and by about 0.3 e at most, in perchlorates, where our DFT code's match a calculation with all the electrons."}, "notes": ["A Bader charge is not an oxidation state: in a salt it's usually smaller, and in an alloy it also counts how the atoms share the space.", "Our own script averages the atoms' charges, and gives any maximum of the density on a bond between two like atoms of a non-metal or metalloid to those atoms.", "The values leave out spin–orbit coupling.", "The remaining notes are on the crystal's structure and ground state.", "Nearly all the compounds of Po from which the hull is built are copies of like elements' compounds, so a missing competing phase is likelier than usual.", "Without spin–orbit coupling, the gap in r²SCAN+rVV10 of a compound of Pb, Bi or Po can be far wider than the real one, as it is in PbTe and Bi₂Te₃."], "values": {"mean_charges_e": {"Tl": 0.35, "Bi": 0.6, "Po": -0.48}, "mean_basin_volumes_Å3": {"Tl": 32.3, "Bi": 29.5, "Po": 42.3}}, "structure": {"cell": {"a": 4.625, "c": 23.704}, "sites": [["Tl", "3a", 0, 0, 0], ["Bi", "3b", 0, 0, 0.5], ["Po", "6c", 0, 0, 0.2435]], "relaxed_in": "r²SCAN+rVV10", "starting_structure": "a guess, made by putting other elements into another crystal's structure, with its cell estimated from like compounds, by learned potentials and a fit to DFT's volumes"}, "ground_state": {"method": "r²SCAN+rVV10", "program": "our DFT code", "energy_above_hull_meV_per_atom": 0, "magnetic_order": "none"}, "notes_on_the_results": {"notes": ["The remaining notes are on the crystal's structure and ground state.", "Spin–orbit coupling takes the ground state's density of states at the Fermi level from 0.00 to 0.04 per eV per atom."]}, "run_times": {"this_property": ["Our DFT code, r²SCAN+rVV10 single point with Bader charges (4 atoms, 256 k-points): 22 s on 4 vCPUs (Intel Xeon)."]}}